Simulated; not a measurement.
{"formula": "Rb3Rh2Br9", "space_group": "P6_3/mmc", "property": "refractive index and optical absorption", "method": {"name": "r²SCAN+rVV10 by independent particles, moved to HSE06's gap, without excitons, local fields, phonons or spin–orbit coupling", "program": "dft", "known_error": "In our tests on 54 crystals with direct gaps over 1.2 eV, it missed the refractive index measured below the gap by 3% on average, while Abbe numbers were about a quarter too high, and absorption near the edge was often only half the measured."}, "notes": ["If this gap lies between the filled and the empty d levels of Rh, excitations within that shell can absorb light far below it.", "The onsets share the error of HSE06's gap. In our tests on 13 compounds of Ru, Rh or Os without moments, to which it gave under 2.3 eV, HSE06's gap was always wider than the measured one, by 0.35 eV on average.", "The remaining notes are on the crystal's structure and ground state.", "In our tests on compounds of Rh, Ir, Pd, Pt or Au with oxygen or a halogen, the gap in r²SCAN+rVV10 was typically 30 to 50% narrower than HSE06's, which may itself be too wide."], "caution": "Some of these results are doubtful; see the notes after them.", "structure": {"cell": {"a": 7.25, "c": 18.469}, "sites": [["Rb", "2b", 0, 0, 0.25], ["Rb", "4f", "1/3", "2/3", 0.0687], ["Rh", "4f", "1/3", "2/3", 0.6637], ["Br", "6h", 0.5087, 0.0174, 0.25], ["Br", "12k", 0.172, 0.344, 0.589]], "relaxed_in": "r²SCAN+rVV10", "starting_structure": "a guess, made by putting other elements into another crystal's structure, and relaxing or resizing it with learned potentials"}, "values": {"refractive_index_at_long_wavelengths": 2.05, "electronic_permittivity": 4.2, "refractive_index_at_589_nm": 2.17, "refractive_index_at_589_nm_by_polarisation": {"across c": 2.16, "along c": 2.2}, "birefringence_at_long_wavelengths": 0.034, "birefringence_at_589_nm": 0.043, "abbe_number": null, "onset_of_direct_absorption_at_1_per_μm_eV": 2.63, "onset_above_band_gap_eV": 0.11, "onset_of_direct_absorption_at_10_per_μm_eV": 3.59, "direct_absorption_at_589_nm_per_μm": 0, "efficiency_of_an_ideal_solar_cell_0.5_μm_thick_by_direct_absorption_percent": 9.3}, "ground_state": {"method": "r²SCAN+rVV10", "program": "dft", "energy_above_hull_meV_per_atom": 0, "magnetic_order": "none"}, "notes_on_the_results": {"notes": ["Every transition is moved up by 1.13 eV, which makes the least direct gap 2.52 eV, as in HSE06. That is also its band gap.", "The transition across r²SCAN+rVV10's least direct gap, at M, is forbidden or nearly so: its Kane energy 2|p|²/m is under 0.01 eV. The first transition at that point whose mean Kane energy is 1 eV or more lies 1.47 eV higher.", "The polarisations' onsets lie close together: their spread, from where one reaches 1 per μm to where all do, is 0.07 eV.", "Up to 10 eV, the mean ε₂, smoothed by 0.1 eV, has peaks of 5.5 at 4.4 eV and 5.1 at 5.6 eV.", "The mean index rises by 0.1476 from 656 to 486 nm, for an Abbe number of 7.9, which doesn't count, since the crystal absorbs at or near those wavelengths.", "Sunlight (AM1.5G) offers 5.9 mA/cm² above the band gap of 2.52 eV, of which a film 500 nm thick on a mirror, with no reflection at its front, absorbs 4.6. With only the radiative loss of a perfect absorber with that gap, a film's efficiency would be 9.3%.", "Spin–orbit coupling, which is left out, narrows the band gap by 0.10 eV, and may move the onsets by as much."]}, "run_times": {"this_property": ["HSE06 single point with band energies (28 atoms, 18 k-points, bands at 2 k-points): 56 s on 32 vCPUs (Intel Xeon).", "r²SCAN+rVV10 single point with independent-particle optics (28 atoms, 32 k-points, 291 bands, k·p interpolation between the k-points): 5.1 min on 4 vCPUs (Intel Xeon).", "r²SCAN+rVV10 single point with independent-particle optics (28 atoms, 32 k-points, 1 k-point for the optics, 64 empty bands): 30 s on 16 vCPUs (Intel Xeon).", "Together these used 58 vCPU-minutes."]}}